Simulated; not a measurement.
{"formula": "LuU4O4S5", "space_group": "I4/mmm", "property": "magnetic ground state among collinear orders", "method": {"name": "r²SCAN", "program": "dft", "known_error": "On compounds of Ce, Yb and the actinides in our tests, it told rightly whether a magnet has a net moment or is an antiferromagnet in 29 of 41, and gave moments to 30 of 43 that have no magnetic order."}, "notes": ["The moments are spins alone, and a site's is that within a sphere whose radius is about 0.4 of its atom's shortest bond.", "A label such as U1 counts that element's sites, in the structure's order.", "The values with spin–orbit coupling rest on a further run, with no atom moved and the spins started along c. All the others leave it out.", "The polarisation is averaged over about 0.1 eV.", "A partly filled 5f shell has several states in r²SCAN, and a calculation can end in one that is up to 0.1 eV per atom above the lowest, with another gap and another ranking of the magnetic orders.", "The moments on uranium are the spins alone, without the orbital moment, which opposes the spin and is usually as large or larger. The real moments on uranium, and their order, may be quite different, or they may vanish.", "r²SCAN puts the filled 5f levels of uranium too high and the empty ones too low, which can close a gap, and then makes its magnetic order and spin polarisation unreliable.", "r²SCAN can give a metal moments that are too large, or that the real one lacks, and can choose the wrong order."], "caution": "Some of these results are doubtful; see the notes after them.", "values": {"magnetic_order": "ferromagnetic", "kind_of_order_is_decided_in_this_method": false, "net_moment_μB_per_formula_unit": 8.88, "magnetisation_T": 0.41, "site_moments_μB": {"U1": 1.87, "U2": 1.87, "O": -0.03, "S3": -0.06}, "spin_polarisation_at_fermi_level_percent": 92, "with_spin_orbit": {"sizes_of_spin_moments_μB": {"U": 1.71}, "net_spin_moment_μB_per_formula_unit": 0.15}, "without_it_on_the_same_k_points": {"sizes_of_spin_moments_μB": {"U": 1.87}, "net_spin_moment_μB_per_formula_unit": 8.86}, "list_of_orders": [{"order": "spins opposed in none of the U1–U2 pairs at 3.81 Å, none of the U1–U1 pairs at 4.86 Å and all of the U2–U2 pairs at 7.77 Å", "energy_meV_per_magnetic_atom": -0.1}, {"order": "parallel spins", "energy_meV_per_magnetic_atom": 0}, {"order": "spins opposed in none of the U1–U2 pairs at 3.81 Å, all of the U1–U1 pairs at 4.86 Å and all of the U2–U2 pairs at 7.77 Å", "energy_meV_per_magnetic_atom": 1.9}, {"order": "spins opposed in all of the U1–U2 pairs at 3.81 Å, none of the U1–U1 pairs at 4.86 Å and all of the U2–U2 pairs at 7.77 Å", "energy_meV_per_magnetic_atom": 19.2}]}, "structure": {"cell": {"a": 3.837, "c": 34.293}, "sites": [["Lu", "2a", 0, 0, 0], ["U", "4e", 0, 0, 0.1913], ["U", "4e", 0, 0, 0.3867], ["O", "8g", 0, 0.5, 0.1504], ["S", "2b", 0, 0, 0.5], ["S", "4e", 0, 0, 0.0768], ["S", "4e", 0, 0, 0.2778]], "relaxed_in": "r²SCAN", "starting_structure": "a measured one from the Crystallography Open Database"}, "ground_state": {"method": "r²SCAN", "program": "dft", "energy_above_hull_meV_per_atom": 0}, "notes_on_the_results": {"notes": ["By their coarse meshes of k-points, the list's energies can be several meV off.", "The magnetic order is undecided, since the lowest states are too close to rank with confidence. One of them has opposed spins and no net moment, and the values are for another.", "This is the lowest state found from 20 collinear starts. The list's distances and energies, per U, are from rougher runs with fewer k-points, on the structure relaxed from parallel spins. With the full k-points, and relaxed only where that promised a gain, the best other state lies within 0.1 meV per U of it. The list leaves out further states, from +2.0 up."]}}